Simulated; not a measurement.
{"title": "The resistivity that dilute Rh adds to Ta", "method": "Plane-wave PAW DFT in our DFT code, at 570 eV with a Fermi–Dirac smearing of 0.1 eV. In a small cell of 64 sites, r²SCAN relaxed each defect from one or more shaken starts with no symmetry, and the lowest end was searched for lower electronic and magnetic states in each functional but LAK, which is run without spin, and only where r²SCAN finds no moment. A moment that gains under 0.01 eV is dropped. That form, and up to two within 0.2 eV of it, were then relaxed with their symmetry held in a large cell of 216 sites at the crystal's own lattice, which chose between them. The resistivity is that of a lone defect in the infinite metal, to all orders in the large cell's self-consistent potential (on 4×4×4 k-points), and is averaged over its equivalent sites and orientations. One at.% is one defect for each 100 of the crystal's atoms. PBEsol, RPBE and LAK take the same structure, scaled to their own volume of the crystal. It's the cold, dilute limit, with no phonons, clusters or Kondo effect, and with no spin–orbit coupling unless that is named.", "our tests": "In our r²SCAN tests on about ten symmetric defects in six good metals, a denser mesh or a smearing of 0.04 eV changed the resistivity by at most 2%, and a cell of half the size by at most 4% (or 5% for one very weak scatterer). On 28 impurities' places, about twice as many fresh starts of the same kinds found nothing lower by more than about 0.01 eV, but other kinds of start often did. The functionals' spread is no bound on the error. Where H, B, C, N, O, F, P, S, Cl or Ar stands for a host atom, it was also searched from farther off that site. That found a lower form or pair at about one site in five, as their records say. Other guests had that search only in a few roomy hosts. About 600 of the searched sites also had a wider search in VASP, which led to a still lower form or pair at about 4% of them, so some of the rest probably have one too.", "lab check": "This method passed its lab check on elemental metals. The main method differed from the measured residual resistivities of 67 solutes and vacancies, in 12 elemental metals, by 30% on average, where our limit for passing is 35%. The 6 vacancies were off by a factor of 1.6 on average (5 too high), and the 12 solutes in cobalt by a factor of 1.6 on average (11 too low). The worst was a magnetic solute, too low by a factor of 4.9 in r²SCAN, but within a quarter in three other functionals. The main method differed from 6 less certain values, among them Ru's only two, by a factor of 2.3 on average. We found no measurement for Rh, Ir or a compound.", "host": {"formula": "Ta", "structure": "bcc", "space group": "Im-3m (229)", "a, b and c in r²SCAN, Å": [3.305, 3.305, 3.305]}, "defects": [{"defect": "Rh on the Ta site", "the added resistivity in the dilute limit, in µΩ·cm per at.%, as a mean over directions": {"r²SCAN": 2.3, "PBEsol": 2.18, "RPBE": 2.32, "LAK": 2.64}, "the methods' range, as % of their mean": 19, "that resistivity from the small cell, in r²SCAN": {"relaxed": 2.35, "with the host's atoms left on their sites": 2.16, "relaxed, with spin–orbit coupling": 2.43}, "the relaxed defect, in r²SCAN": {"nearest atoms' distances from it, Å (and those of their sites in the perfect crystal)": ["8 Ta at 2.83 (2.86)", "6 Ta at 3.33 (3.31)"], "largest move of a host atom, Å": 0.04, "swelling of the crystal at a fixed number of sites, Å³, from the stress": -5.7, "Bader charge, e": -1.48}, "search": {"starts": 1}}], "series": ["The resistivity of Rh in place of an atom in conductors for wiring", "The resistivity of foreign atoms on the Ta site of Ta"], "structures, in r²SCAN": {"crystal": {"primitive vectors, Å": [[-1.6527, 1.6527, 1.6527], [1.6527, -1.6527, 1.6527], [1.6527, 1.6527, -1.6527]], "atoms, Å": ["Ta 0 0 0"], "supercell, in primitive vectors": [[6, 0, 0], [0, 6, 0], [0, 0, 6]]}, "Rh on the Ta site": {"place in the crystal, Å": [0.0, 0.0, 0.0], "nearest atoms, from there": ["Rh 0 0 0", "Ta 1.633 1.633 -1.633", "Ta -1.633 -1.633 1.633", "Ta 1.633 -1.633 1.633", "Ta -1.633 1.633 -1.633", "Ta -1.633 1.633 1.633", "Ta 1.633 1.633 1.633", "Ta 1.633 -1.633 -1.633", "Ta -1.633 -1.633 -1.633", "Ta 3.325 0 0", "Ta -3.325 0 0", "Ta 0 3.325 0", "Ta 0 0 3.325", "Ta 0 -3.325 0", "Ta 0 0 -3.325", "Ta 0 -3.291 3.291", "Ta 0 3.291 -3.291", "Ta -3.291 0 3.291", "Ta 3.291 3.291 0", "Ta 3.291 0 3.291", "Ta -3.291 3.291 0", "Ta 0 3.291 3.291", "Ta 0 -3.291 -3.291", "Ta 3.291 0 -3.291", "Ta 3.291 -3.291 0", "Ta -3.291 0 -3.291", "Ta -3.291 -3.291 0"]}}, "run_times": ["r²SCAN relaxation of the perfect crystal in our DFT code (1 atoms): 8 s on 8 vCPUs (AMD EPYC).", "r²SCAN relaxations from several starts, without symmetry, in our DFT code (64 atoms): 1,458 s on 16 vCPUs (Intel Xeon).", "r²SCAN search for lower electronic states in our DFT code (64 atoms): 1,592 s on 16 vCPUs (Intel Xeon Platinum 8375C).", "PBEsol stresses of the perfect crystal, for its volume, in our DFT code (1 atoms): 8 s on 8 vCPUs (AMD EPYC).", "PBEsol search for lower electronic states in our DFT code, in which at least one calculation stopped for want of memory: 369 s on 16 vCPUs (AMD EPYC 9R45).", "PBEsol search for lower electronic states in our DFT code (64 atoms): 24 s on one H100.", "RPBE stresses of the perfect crystal, for its volume, in our DFT code (1 atoms): 8 s on 8 vCPUs (AMD EPYC).", "RPBE search for lower electronic states in our DFT code (64 atoms): 580 s on 16 vCPUs (Intel Xeon 6975P-C).", "r²SCAN relaxation in our DFT code (216 atoms): 704 s on 16 vCPUs (AMD EPYC 9755).", "r²SCAN residual resistivity in our DFT code, in which at least one calculation stopped for want of memory: 657 s on 16 vCPUs (Intel Xeon).", "r²SCAN residual resistivity in our DFT code (216 atoms): 33 s on one H100.", "PBEsol residual resistivity in our DFT code, in which at least one calculation stopped for want of memory: 397 s on 16 vCPUs (Intel Xeon 6975P-C).", "PBEsol residual resistivity in our DFT code (216 atoms): 37 s on one H100.", "RPBE residual resistivity in our DFT code, in which at least one calculation stopped for want of memory: 493 s on 16 vCPUs (Intel Xeon 6975P-C).", "RPBE residual resistivity in our DFT code (216 atoms): 32 s on one H100.", "LAK stresses of the perfect crystal, for its volume, in our DFT code (1 atoms): 8 s on 8 vCPUs (AMD EPYC).", "LAK residual resistivity in our DFT code, in which at least one calculation stopped for want of memory: 336 s on 16 vCPUs (Intel Xeon).", "LAK residual resistivity in our DFT code (216 atoms): 41 s on one H100.", "r²SCAN residual resistivity in our DFT code, 2 runs (64 atoms): 118 to 249 s each on 16 vCPUs (AMD EPYC, Intel Xeon Platinum 8488C).", "r²SCAN+SOC residual resistivity in our DFT code, in which at least one calculation stopped for want of memory: 1,290 s on 16 vCPUs (AMD EPYC 9755).", "r²SCAN+SOC residual resistivity in our DFT code (64 atoms): 31 s on one H100.", "r²SCAN single point on the perfect supercell in our DFT code, 2 runs (64 to 216 atoms): 75 to 311 s each on 16 vCPUs (Intel Xeon, Intel Xeon 6975P-C).", "PBEsol single point on the perfect supercell in our DFT code (216 atoms): 241 s on 16 vCPUs (Intel Xeon 6975P-C).", "RPBE single point on the perfect supercell in our DFT code (216 atoms): 141 s on 16 vCPUs (AMD EPYC).", "r²SCAN stresses of the perfect crystal, for its volume, in our DFT code (1 atoms): 9 s on 8 vCPUs (AMD EPYC)."]}